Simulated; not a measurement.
{"formula": "CaEuBr4", "space_group": "P2/m", "property": "magnetic ground state among collinear orders", "method": {"name": "r²SCAN+rVV10", "program": "dft", "known_error": "On compounds whose moments are Eu's in our tests, it told rightly whether a magnet has a net moment or is an antiferromagnet in 40 of 65, gave a net moment to 25 of the 51 antiferromagnets, and gave moments to all 6 that have no magnetic order. Its competing phases and elements may have used any of our builds. Put on one zero, their energies agreed within 0.13 meV per atom in nine of ten, but about one magnetic run in fifty ended in another state."}, "notes": ["The moments are spins alone, and a site's is that within a sphere whose radius is about 0.4 of its atom's shortest bond.", "r²SCAN can make the volume of a compound of divalent Eu 5% too small.", "r²SCAN puts europium's filled 4f states too high, so the real gap may be much wider than r²SCAN's."], "caution": "Some of these results are doubtful; see the notes after them.", "values": {"magnetic_order": "ferromagnetic", "kind_of_order_is_decided_in_this_method": false, "net_moment_μB_per_formula_unit": 7.0, "magnetisation_T": 0.4, "site_moments_μB": {"Eu": 6.89}, "list_of_orders": [{"order": "parallel spins", "energy_meV_per_magnetic_atom": 0}, {"order": "spins opposed in none of the Eu–Eu pairs at 4.35 Å, none at 6.63 Å and all at 7.57 Å", "energy_meV_per_magnetic_atom": 0.1}, {"order": "spins opposed in none of the Eu–Eu pairs at 4.35 Å, all at 6.63 Å and none at 7.57 Å", "energy_meV_per_magnetic_atom": 0.1}, {"order": "spins opposed in none of the Eu–Eu pairs at 4.35 Å, all at 6.63 Å and all at 7.57 Å", "energy_meV_per_magnetic_atom": 0.2}, {"order": "spins opposed in all of the Eu–Eu pairs at 4.35 Å, none at 6.63 Å and all at 7.57 Å", "energy_meV_per_magnetic_atom": 3.2}]}, "structure": {"cell": {"a": 6.631, "b": 4.355, "c": 7.569, "beta": 112.23}, "sites": [["Ca", "1a", 0, 0, 0], ["Eu", "1f", 0, 0.5, 0.5], ["Br", "2m", 0.2543, 0, 0.7629], ["Br", "2n", 0.252, 0.5, 0.2399]], "relaxed_in": "r²SCAN+rVV10", "starting_structure": "a calculated one from the Alexandria database"}, "ground_state": {"method": "r²SCAN+rVV10", "program": "dft", "energy_above_hull_meV_per_atom": 35}, "notes_on_the_results": {"notes": ["By their coarse meshes of k-points, the list's energies can be several meV off.", "The magnetic order is undecided, since the lowest states are too close to rank with confidence. One of them has opposed spins and no net moment, and the values are for another.", "This is the lowest state found from 13 collinear starts. The list's distances and energies, per Eu, are from rougher runs with fewer k-points, on the structure relaxed from parallel spins. With the full k-points, and relaxed only where that promised a gain, the best other state lies 0.1 meV per Eu higher. The gap depends on the order: in r²SCAN+rVV10 and on the same k-points, another state, with opposed spins and no net moment, has a gap that is 0.11 eV wider. In the rougher runs, an opposed order at +1.7 meV per Eu has a gap in r²SCAN+rVV10 that is 0.18 eV wider than parallel spins'. The list leaves out further states, from +1.7 up."]}}